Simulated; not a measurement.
{"material": "amorphous SiO₂/largely crystalline HfO₂ with an oxide layer of 75% Tc and 25% Nb", "family": "dipole layers between amorphous silica and largely crystalline hafnia", "design": {"dopant": "Nb", "codopant": "Tc", "share": 75}, "added_cations_1e14_per_cm2": {"Nb": 1.81, "Tc": 5.44}, "method": "Learned potentials made this structure. NEP89 quenched the two films, and PET-MAD relaxed them, and then, with every mass set to 25 u, melted the middle of the stack at 5000 K, held it at 3200 K for 4.5 ps, cooled it to 1400 K in 9 ps and then to 100 K, and relaxed it. r²SCAN at 500 eV (PAW, Γ point, dipole correction) then relaxed it for up to 12 steps, towards 0.12 eV/Å. Atoms tagged 0 stayed where the potentials put them, and those tagged 2 moved as one body. The undoped stacks' and crystalline oxides' values were calculated beforehand in the DFT code, with the same PAW files. A threshold shift is the vacuum step of a blank, which is the same stack with a layer of HfO₂, less this stack's. In trials with Tc alone, no chain of bonds joined the silica to the hafnia in 8 of 11 cells. The shift of such a cell is that of two separate faces with the oxide between them, and not of a bonded gate stack.", "check_against_measurements": "This method missed its check: for six elements, differences between mean shifts were 0.32 V off, where 0.25 was allowed and predicting no change gives 0.44. That supports a large change's direction, and not its size. The other quantities are unchecked. No measured shift was compared for Nb. No measured shift was compared for Tc.", "limits": "There is no silicon channel, gate metal or fixed charge, and the layer was put at the interface by hand. The potentials have no explicit long-range electrostatics. PET-MAD's energies favour large dipoles more than r²SCAN's do, so it probably exaggerates differences between layers. The slab's free faces can set its gap. The melt's height is fixed by an assumed volume for each oxide, which the added thickness mostly repeats.", "note": "This is one small glass. Its step scatters from glass to glass by 0.6 to 1.2 V, depending on the layer, so only the mean of many is a prediction. A state's shares are as the DFT code divides it among the atoms, and another division would give other shares.", "zero_of_the_shifts": "The blank only adds HfO₂ to HfO₂, which should shift nothing, yet its vacuum step lies 0.26 ± 0.05 V from that of the stack with no layer, for an unknown cause. So the zero of these shifts is unsure by about that much, and those from the blank were mostly more negative than the measured ones.", "r2SCAN": {"vacuum_step_hafnia_less_silica_eV": 0.03, "slab_gap_eV": 0.562, "highest_filled_state_shares": {"O": 0.95, "Si": 0.0, "Hf": 0.05, "Tc": 0.0, "Nb": 0.0}, "lowest_empty_state_shares": {"O": 0.49, "Si": 0.0, "Hf": 0.0, "Tc": 0.5, "Nb": 0.0}, "threshold_shift_V": -1.675, "largest_force_left_eV_per_angstrom": 1.88, "dopants": {"Nb": {"effective_coordination_number": 5.02, "oxygen_bond_angstrom": 1.935, "share_of_its_oxygens_on_Si": 0.0, "share_of_its_oxygens_on_Hf": 1.0}, "Tc": {"effective_coordination_number": 3.87, "oxygen_bond_angstrom": 1.721, "share_of_its_oxygens_on_Si": 0.08, "share_of_its_oxygens_on_Hf": 0.33}}, "Si_O_Si_bridges": 47, "oxygens_on_one_Si": 2, "O_O_bonds": 0}, "structure_from_the_learned_potentials": {"cell_angstrom": [10.5, 10.5, 32.0], "elements": "O O O O O O Si Si Si O O O Si O Si Si Si Si O O O O O Si O O O Si O O Si O O O Si O O O Si O O Si O O O O O Si Si O Si O O O O O Si O O Si O Si O Si Si Si O O Si O O O O Hf Hf O Hf Hf O O Hf O O O Hf O O O O O O O Hf O Hf O O O O O Hf Hf O O O Hf Hf Hf O Hf O Hf O O O Hf O Hf O O O O O Hf O O O O O Hf O O Hf O Hf O O O Hf O O Hf Hf O O O O Tc O O O Tc O O O Tc O O O O O O O O O O Tc Nb O O O O Tc Nb O O O Tc", "tags": "1100110000001101000110000111010110110110110000010000101110000101010101111222211212222121212221212122212221121111211212122121111222121111111122121111111111111111111111111111111111", "positions_angstrom": [[9.084, 6.352, 12.714], [2.948, 5.782, 10.772], [2.245, 6.961, 6.031], [9.739, 0.756, 5.244], [0.174, 1.417, 10.861], [7.511, 10.112, 9.753], [4.377, 3.445, 6.812], [8.325, 4.834, 6.593], [2.793, 5.748, 6.959], [3.972, 4.904, 6.18], [1.731, 2.239, 8.882], [9.006, 8.667, 5.572], [2.8, 0.259, 12.258], [3.854, 9.564, 12.567], [6.05, 4.673, 8.821], [7.652, 10.374, 11.361], [5.438, 9.182, 6.649], [8.047, 7.608, 6.369], [8.058, 1.578, 7.015], [2.644, 0.681, 10.694], [4.399, 7.935, 10.614], [2.16, 9.079, 7.782], [0.265, 2.458, 6.821], [9.608, 6.411, 8.604], [4.755, 3.789, 8.373], [6.883, 3.722, 9.867], [1.429, 3.144, 20.701], [0.148, 10.33, 11.289], [3.973, 8.956, 5.973], [8.455, 3.98, 11.824], [6.451, 1.424, 6.893], [7.429, 1.505, 11.547], [3.273, 4.329, 12.963], [10.213, 9.863, 7.451], [9.526, 5.219, 11.615], [2.205, 3.243, 11.041], [1.187, 9.284, 5.374], [5.504, 5.957, 9.601], [4.274, 3.021, 13.048], [9.506, 5.06, 7.705], [9.42, 5.925, 10.145], [2.231, 4.676, 11.723], [5.422, 9.258, 8.292], [1.712, 4.614, 7.431], [3.032, 2.526, 6.699], [6.487, 8.022, 6.242], [5.645, 2.652, 6.181], [4.0, 6.57, 9.795], [9.346, 2.083, 6.155], [3.34, 6.514, 8.272], [2.411, 8.58, 6.246], [6.914, 4.845, 7.44], [6.551, 9.288, 12.012], [8.411, 7.38, 7.978], [0.493, 9.43, 9.957], [9.156, 9.981, 11.83], [1.651, 1.911, 10.395], [0.404, 7.352, 8.375], [8.251, 6.157, 5.656], [1.647, 2.975, 7.453], [6.047, 0.08, 6.089], [4.986, 9.2, 11.461], [5.942, 1.275, 8.426], [7.097, 3.108, 11.36], [10.173, 9.781, 5.83], [6.004, 10.412, 9.225], [8.738, 3.546, 5.671], [5.034, 10.498, 10.488], [0.667, 8.96, 8.395], [5.624, 3.267, 12.125], [3.562, 8.667, 17.965], [3.396, 1.628, 12.927], [3.573, 0.871, 21.456], [1.897, 4.46, 25.223], [8.894, 4.454, 25.229], [0.145, 0.319, 24.932], [0.15, 7.044, 26.325], [7.137, 2.914, 22.601], [8.861, 0.711, 16.431], [7.148, 5.569, 24.945], [8.796, 0.362, 20.903], [7.148, 0.32, 24.938], [5.399, 5.9, 26.756], [0.129, 3.04, 24.741], [3.646, 1.791, 26.324], [9.315, 6.247, 19.418], [1.895, 0.651, 26.742], [5.623, 4.307, 23.101], [5.394, 3.088, 26.709], [3.893, 6.786, 20.548], [1.905, 8.344, 26.688], [3.664, 8.293, 24.736], [0.141, 1.792, 26.324], [10.31, 2.022, 14.43], [3.655, 7.046, 26.324], [1.644, 6.045, 19.463], [8.9, 8.341, 26.702], [3.92, 0.774, 16.056], [1.901, 5.904, 26.748], [1.888, 3.09, 26.691], [5.4, 9.706, 25.22], [1.386, 10.478, 21.633], [8.896, 0.646, 26.749], [3.649, 0.32, 24.93], [5.405, 8.342, 26.699], [6.919, 7.952, 22.6], [5.432, 5.395, 21.368], [5.4, 4.455, 25.232], [2.149, 9.459, 23.155], [1.416, 2.154, 19.004], [2.107, 6.606, 22.577], [3.404, 7.983, 22.588], [5.391, 0.645, 26.747], [5.775, 2.17, 18.574], [0.034, 4.934, 21.49], [7.144, 1.792, 26.331], [7.322, 9.67, 21.686], [8.896, 9.705, 25.222], [5.363, 1.773, 22.937], [8.903, 5.898, 26.753], [3.654, 3.041, 24.743], [9.227, 8.953, 19.828], [3.652, 5.568, 24.939], [4.361, 10.428, 18.083], [0.628, 4.979, 11.951], [9.074, 1.959, 22.137], [5.168, 6.882, 22.796], [8.887, 3.089, 26.707], [7.142, 3.039, 24.746], [1.898, 9.71, 25.216], [6.908, 1.508, 21.055], [0.146, 5.566, 24.939], [2.047, 5.167, 21.232], [2.809, 0.883, 18.726], [0.14, 3.166, 22.597], [8.79, 4.244, 23.129], [5.198, 9.456, 22.953], [9.29, 5.896, 15.568], [3.432, 2.574, 22.655], [0.955, 10.444, 15.81], [0.144, 8.291, 24.739], [7.152, 7.046, 26.331], [8.674, 5.652, 21.468], [7.154, 8.29, 24.741], [2.98, 3.556, 18.218], [6.004, 0.293, 14.131], [2.318, 8.828, 20.638], [5.483, 1.248, 15.376], [9.288, 8.478, 14.64], [0.49, 2.381, 17.193], [8.662, 7.053, 22.796], [9.614, 7.783, 18.656], [1.265, 10.189, 12.512], [0.229, 0.851, 19.975], [6.864, 2.289, 16.032], [4.26, 4.695, 17.889], [3.805, 4.064, 21.268], [6.116, 0.24, 16.942], [10.074, 9.98, 22.138], [1.543, 1.617, 22.805], [8.001, 0.556, 18.871], [8.273, 3.094, 18.087], [5.238, 10.093, 19.827], [6.929, 6.778, 20.935], [1.966, 4.084, 23.139], [5.121, 4.304, 16.516], [9.802, 6.912, 14.325], [2.695, 7.583, 19.267], [7.191, 4.263, 21.094], [3.529, 6.22, 17.612], [8.6, 8.005, 17.348], [5.37, 4.917, 19.186], [10.413, 1.253, 15.924], [5.474, 0.311, 21.561], [4.882, 2.812, 14.547], [0.773, 8.065, 18.189], [0.981, 6.881, 14.265], [7.276, 1.766, 17.854]]}, "structure_after_r2SCAN": {"cell_angstrom": [10.5, 10.5, 32.0], "elements": "O O O O O O Si Si Si O O O Si O Si Si Si Si O O O O O Si O O O Si O O Si O O O Si O O O Si O O Si O O O O O Si Si O Si O O O O O Si O O Si O Si O Si Si Si O O Si O O O O Hf Hf O Hf Hf O O Hf O O O Hf O O O O O O O Hf O Hf O O O O O Hf Hf O O O Hf Hf Hf O Hf O Hf O O O Hf O Hf O O O O O Hf O O O O O Hf O O Hf O Hf O O O Hf O O Hf Hf O O O O Tc O O O Tc O O O Tc O O O O O O O O O O Tc Nb O O O O Tc Nb O O O Tc", "tags": "1100110000001101000110000111010110110110110000010000101110000101010101111222211212222121212221212122212221121111211212122121111222121111111122121111111111111111111111111111111111", "positions_angstrom": [[8.881, 6.52, 12.679], [2.903, 5.862, 10.748], [2.245, 6.961, 6.031], [9.739, 0.756, 5.244], [0.106, 1.43, 10.789], [7.468, 10.143, 9.813], [4.377, 3.445, 6.812], [8.325, 4.834, 6.593], [2.793, 5.748, 6.959], [3.972, 4.904, 6.18], [1.731, 2.239, 8.882], [9.006, 8.667, 5.572], [2.798, 0.421, 12.323], [3.802, 9.672, 12.568], [6.05, 4.673, 8.821], [7.632, 10.449, 11.415], [5.438, 9.182, 6.649], [8.047, 7.608, 6.369], [8.058, 1.578, 7.015], [2.672, 0.925, 10.79], [4.427, 7.954, 10.664], [2.16, 9.079, 7.782], [0.265, 2.458, 6.821], [9.608, 6.411, 8.604], [4.755, 3.789, 8.373], [6.876, 3.751, 9.892], [2.069, 4.504, 21.606], [0.136, 10.369, 11.278], [3.973, 8.956, 5.973], [8.45, 4.077, 11.863], [6.451, 1.424, 6.893], [7.432, 1.582, 11.586], [3.212, 4.426, 12.895], [10.213, 9.863, 7.451], [9.466, 5.376, 11.673], [1.86, 3.425, 11.044], [1.187, 9.284, 5.374], [5.493, 5.969, 9.587], [4.268, 3.189, 13.091], [9.506, 5.06, 7.705], [9.398, 5.971, 10.149], [2.122, 4.828, 11.732], [5.422, 9.258, 8.292], [1.712, 4.614, 7.431], [3.032, 2.526, 6.699], [6.487, 8.022, 6.242], [5.645, 2.652, 6.181], [4.003, 6.611, 9.8], [9.346, 2.083, 6.155], [3.34, 6.514, 8.272], [2.411, 8.58, 6.246], [6.914, 4.845, 7.44], [6.488, 9.441, 12.104], [8.411, 7.38, 7.978], [0.524, 9.449, 9.962], [9.147, 10.016, 11.825], [1.566, 2.02, 10.408], [0.404, 7.352, 8.375], [8.251, 6.157, 5.656], [1.647, 2.975, 7.453], [6.047, 0.08, 6.089], [4.946, 9.273, 11.496], [5.942, 1.275, 8.426], [7.108, 3.186, 11.404], [10.173, 9.781, 5.83], [5.98, 10.418, 9.235], [8.738, 3.546, 5.671], [4.965, 10.518, 10.457], [0.667, 8.96, 8.395], [5.642, 3.36, 12.19], [4.269, 10.124, 18.897], [3.469, 1.751, 13.029], [4.295, 2.324, 22.364], [2.555, 5.845, 26.173], [9.552, 5.839, 26.179], [0.803, 1.704, 25.882], [0.808, 8.429, 27.274], [7.826, 4.299, 23.542], [9.292, 2.351, 16.983], [7.806, 6.954, 25.894], [9.5, 1.766, 21.796], [7.806, 1.705, 25.888], [6.057, 7.285, 27.706], [0.787, 4.426, 25.69], [4.304, 3.176, 27.274], [10.076, 7.94, 20.549], [2.553, 2.036, 27.691], [6.23, 5.646, 24.015], [6.052, 4.473, 27.659], [4.777, 8.194, 21.325], [2.563, 9.729, 27.638], [4.322, 9.678, 25.686], [0.799, 3.177, 27.273], [10.958, 4.102, 15.425], [4.313, 8.431, 27.274], [2.367, 7.556, 20.386], [9.559, 9.726, 27.651], [4.506, 1.875, 16.926], [2.559, 7.289, 27.697], [2.546, 4.476, 27.64], [6.058, 11.091, 26.17], [2.116, 11.848, 22.567], [9.555, 2.031, 27.699], [4.308, 1.705, 25.88], [6.063, 9.727, 27.649], [7.593, 9.353, 23.54], [6.12, 6.774, 22.282], [6.058, 5.84, 26.182], [2.803, 10.843, 24.108], [2.075, 3.513, 19.936], [2.886, 7.975, 23.399], [4.106, 9.408, 23.581], [6.05, 2.03, 27.697], [6.247, 3.51, 19.185], [0.698, 6.299, 22.414], [7.802, 3.177, 27.281], [8.032, 11.09, 22.645], [9.554, 11.09, 26.172], [6.076, 3.13, 23.885], [9.561, 7.283, 27.703], [4.312, 4.426, 25.693], [9.428, 10.642, 20.246], [4.31, 6.953, 25.889], [5.107, 11.87, 19.016], [0.57, 5.272, 12.076], [9.765, 3.3, 23.097], [5.859, 8.25, 23.722], [9.546, 4.474, 27.657], [7.8, 4.424, 25.696], [2.556, 11.095, 26.166], [7.592, 2.924, 21.943], [0.804, 6.952, 25.888], [2.679, 6.525, 22.102], [3.536, 2.332, 19.599], [0.819, 4.54, 23.564], [9.461, 5.62, 24.074], [5.868, 10.832, 23.86], [9.054, 6.369, 15.555], [4.148, 4.002, 23.599], [1.407, 12.162, 16.32], [0.802, 9.676, 25.688], [7.81, 8.431, 27.281], [9.363, 7.075, 22.463], [7.812, 9.675, 25.691], [3.504, 5.067, 19.209], [6.412, 1.024, 14.979], [3.208, 10.27, 21.656], [5.834, 2.322, 15.881], [8.538, 8.805, 14.458], [0.973, 3.759, 18.195], [9.327, 8.451, 23.792], [10.287, 9.33, 19.538], [1.252, 10.351, 12.513], [0.928, 2.192, 20.853], [6.977, 3.544, 16.256], [4.859, 6.062, 18.743], [4.467, 5.471, 22.152], [6.838, 1.584, 17.67], [10.771, 11.26, 22.886], [2.238, 3.001, 23.716], [8.741, 2.57, 19.658], [8.417, 4.64, 18.04], [6.009, 11.527, 20.721], [7.63, 8.176, 21.885], [2.638, 5.472, 24.049], [5.457, 5.544, 17.253], [9.386, 7.372, 14.265], [3.514, 9.024, 20.245], [7.874, 5.666, 22.046], [4.258, 7.647, 18.525], [9.672, 9.024, 18.001], [6.06, 6.161, 19.974], [10.898, 2.949, 16.699], [6.176, 1.724, 22.489], [4.82, 3.256, 14.618], [1.448, 9.768, 19.412], [0.533, 7.695, 14.209], [7.742, 3.153, 18.39]]}, "run_times": ["melt and quench of 2 cells with the learned potential PET-MAD, 64 runs (178 atoms): 2,289 to 5,426 s each on 4 vCPUs (AMD EPYC, Intel Xeon).", "r²SCAN relaxation, 127 runs (178 atoms): 216 to 880 s each on 16 vCPUs (AMD EPYC, Intel Xeon).", "HSE06 single point, 4 runs (178 atoms): 954 to 1,669 s each on 16 vCPUs (AMD EPYC, Intel Xeon)."]}